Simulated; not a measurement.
{"formula": "LiRhS4", "space_group": "P2_1/c", "property": "relaxed structure and formation energy", "method": {"name": "r²SCAN", "program": "dft", "known_error": "On compounds other than oxides and halides in our tests, it missed measured formation enthalpies by 0.06 eV per atom and volumes by 1.6% on average. Its competing phases and elements may have used any of our builds. Put on one zero, their energies agreed within 0.13 meV per atom in nine of ten, but about one magnetic run in fifty ended in another state."}, "notes": ["A learned potential took the relaxation's first steps, and DFT finished it. No distortion of lower symmetry was looked for, except any that an order of spins or orbitals brings, so the crystal may be unstable against one.", "The hull is built from a list of measured and predicted phases of these elements, in the same method. Most of those were relaxed by a learned potential and then loosely by DFT, which in a few left the potential's cell as it was.", "In our tests the cohesive energies of 22 transition metals missed by 0.4 eV per atom on average, and a compound carries its elements' errors in proportion.", "A label such as S1 counts that element's sites, in the structure's order.", "The formation energy is relative to bcc Li, fcc Rh and orthorhombic S₈.", "Our list of phases has no other structure of this formula, so none was compared."], "caution": "Some of these results are doubtful; see the notes after them.", "structure": {"cell": {"a": 5.87, "b": 5.723, "c": 5.751, "beta": 91.01}, "sites": [["Li", "2a", 0, 0, 0], ["Rh", "2d", 0.5, 0, 0.5], ["S", "4e", 0.1117, 0.0949, 0.3987], ["S", "4e", 0.4047, 0.6108, 0.3873]], "relaxed_in": "r²SCAN", "before_relaxation": {"source": "a guess, made by putting other elements into another crystal's structure, and relaxing or resizing it with learned potentials", "space_group": "P2_1/c", "cell": {"a": 5.883, "b": 5.725, "c": 5.739, "beta": 90.64}, "sites": [["Li", "2a", 0, 0, 0], ["Rh", "2d", 0.5, 0, 0.5], ["S", "4e", 0.1099, 0.0966, 0.3992], ["S", "4e", 0.4042, 0.6112, 0.3883]]}}, "values": {"formation_energy_eV_per_atom": -0.701, "energy_above_hull_meV_per_atom": 0, "cohesive_energy_eV_per_atom": 3.84, "band_gap_eV": 0.0, "states_at_fermi_level_per_eV_per_atom": 0.08, "unenhanced_sommerfeld_coefficient_mJ_per_K2_per_mol_of_atoms": 0.2, "density_g_per_cm3": 4.09, "volume_Å3_per_atom": 16.1, "magnetic_order": "none", "dimensions_of_bonding": 3, "is_polar": false, "nearest_neighbours_Å": {"S–S": 2.08, "Rh–S": 2.38, "Li–S": 2.44}, "neighbours": {"Li": "6 S (2 at 2.44, 2 at 2.48 and 2 at 2.55 Å) [LiS₆ octahedron, angles 86 to 94°]", "Rh": "6 S (2 at 2.38, 2 at 2.39 and 2 at 2.40 Å) [RhS₆ octahedron, angles 86 to 94°]", "S1": "1 S at 2.08 Å, 1 Rh at 2.40 Å and 2 Li at 2.44 and 2.48 Å", "S2": "1 S at 2.12 Å, 2 Rh at 2.38 and 2.39 Å and 1 Li at 2.55 Å"}, "lowest_mixture_of_other_formulas": [{"formula": "Rh3S8", "space_group": "P2_1/c", "share_of_atoms": 0.611, "formation_energy_eV_per_atom": -0.496, "structure_is_by_analogy": true}, {"formula": "Li2S", "space_group": "Fm-3m", "share_of_atoms": 0.25, "formation_energy_eV_per_atom": -1.511, "structure_is_from": "the Materials Project"}, {"formula": "S", "share_of_atoms": 0.139}], "energy_above_that_mixture_meV_per_atom": -20}, "notes_on_the_results": {"notes": ["The states at the Fermi level are averaged over about 0.1 eV. Its bands overlap so little that this average may be what gives it most of them, so they and the Sommerfeld coefficient are only rough.", "Through its 6 S, Li shares corners with 4 Li (Li–S–Li 111°) and 8 Rh. Through its 6 S, Rh shares corners with 8 Li and 4 Rh (Rh–S–Rh 116°).", "The relaxed crystal is itself among the listed phases, one built by analogy with a form of CoRhS₄.", "No lower state came from starting with parallel spins.", "It has no gap, as the valence and conduction bands overlap, by at least 0.19 eV.", "Its bands, in r²SCAN, touch or overlap only slightly, and that functional can close a real gap."]}, "run_times": {"relaxation_and_ground_state": ["The learned potential PET-MAD, first guess at the structure, which DFT may not use (12 atoms): 11 s on 4 vCPUs (AMD EPYC).", "r²SCAN single point, 2 runs (12 atoms): 7 s (168 k-points, light settings) and 12 s (48 k-points, spin-polarised) on 4 vCPUs.", "r²SCAN single point, 3 runs (12 atoms): from 6 s (168 k-points, spin-polarised, light settings) to 13 s (432 k-points) on 16 vCPUs, summing to 28 s.", "r²SCAN relaxation (12 atoms, 200 k-points, 6 steps): 15 s on 16 vCPUs (Intel Xeon).", "r²SCAN single point with band energies, 3 runs (12 atoms, 250 k-points): from 8 s (bands at 10 k-points) to 26 s (bands at 1,090 k-points) on 16 vCPUs (Intel Xeon), summing to 45 s.", "Together these used 25 vCPU-minutes."]}}